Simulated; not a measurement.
{"formula": "SrNiZn", "space_group": "C2/m", "property": "optical response and colour of a metal", "method": {"name": "r²SCAN", "program": "dft", "known_error": "In our tests on 21 metals, its reflectance near 633 nm missed the measured one by 4 percentage points in the median, but by 19 to 28 in copper, TiN and AuAl₂, and in an earlier test by 38 in VN."}, "notes": ["The spectrum is that of independent particles, without local fields or spin–orbit coupling. The free electrons' damping isn't calculated, but taken as 0.1 eV. The transitions between bands are smeared by 0.1 eV, and their lifetimes, which would smooth peaks and dips, are left out.", "A reflectance is a flat surface's at normal incidence, and the colour is that of its mirror reflection in daylight. They and ε are means over polarisations. The film is free-standing and has that mean ε, and the sunlight is AM1.5G. The sphere is far smaller than the wavelength, and a value for a range is a mean over photon energy.", "The lowest plasmon is taken as the first energy at which ε₁ rises through zero with an ε₂ under 2, or under 5 if that zero is sharp. The strongest peak of energy loss can lie far higher."], "values": {"unscreened_plasma_energy_of_free_electrons_eV": 3.99, "least_unscreened_plasma_energy_over_polarisations_eV": 2.85, "polarisation_of_plasmon_and_onset": "in the direction in which the crystal conducts best", "lowest_plasmon_eV": 6.07, "interband_onset_eV": null, "reflectance_percent": {"450 nm": 55, "550 nm": 55, "633 nm": 54, "650 nm": 53}, "permittivity_at_633_nm": {"ε1": -2.9, "ε2": 16}, "interband_ε2": {"0.5 eV": 43, "0.75 eV": 35, "1 eV": 28, "1.25 eV": 23, "1.5 eV": 19, "2 eV": 15, "3 eV": 8.9, "5 eV": 2.9}, "plasmonic_quality_−ε1/ε2_at_633_nm": 0.19, "colour_CIELAB": {"L*": 79, "a*": -1, "b*": 0, "C*": 1}, "sunlight_absorbed_by_an_opaque_piece_percent": 41, "daylight_through_a_10_nm_film_percent": 29, "width_of_hyperbolic_range_eV": 0.0, "absorption_of_a_small_sphere_in_water_um2_per_um3": {"400 to 700 nm": 20, "700 to 1350 nm": 6.5}, "mean_interband_ε2_from_800_to_2500_nm": 28}, "structure": {"cell": {"a": 11.263, "b": 4.078, "c": 7.168, "beta": 128.41}, "sites": [["Sr", "4i", 0.0701, 0, 0.3059], ["Ni", "4i", 0.3716, 0, 0.3198], ["Zn", "4i", 0.274, 0, 0.9006]], "relaxed_in": "r²SCAN", "starting_structure": "a calculated one, made by putting other elements into a structure from the Materials Project or the Crystallography Open Database and relaxing it with the learned potential PET-OMat"}, "ground_state": {"method": "r²SCAN", "program": "dft", "energy_above_hull_meV_per_atom": 51, "magnetic_order": "none"}, "notes_on_the_results": {"notes": ["The free electrons' plasma energy is 3.99 eV (4.7 along b, 4.2 at 51° from c and 2.9 at 12° from a). The plasmon is given for light polarised in the direction in which the crystal conducts best. With the transitions between bands, the lowest plasmon lies at 6.07 eV, where that polarisation's ε₁ rises through zero and ε₂, with the free electrons' part, is 1.8.", "For light polarised in the direction in which the crystal conducts best, the ε₂ of the transitions between bands is already over 1 at 0.3 eV, the lowest energy that is looked at, so no onset is given. A clear window, in which it stays under 1 just above the plasmon, is looked for only where the plasmon lies under 5 eV.", "At 633 nm, by axis, ε is −7.3 + 16i nearly perpendicular to the ab plane, −6.9 + 18i along b and 5.6 + 12i at 9° from a. Depending on the polarisation, the reflectance runs from 40 to 61%, a contrast of 20 points by the unrounded values.", "Between 0.5 and 5 eV, a small sphere of it in water absorbs with its most prominent peak at 4.84 eV, where its cross-section for each volume is 134 μm² per μm³ and ε is −2.2 + 2.6i for the polarisation that absorbs most. The sphere's plasmon needs ε₁ near −3.5 and a small ε₂.", "From 0.74 eV to 3.63 eV, ε₁ is negative for one polarisation and positive for another, and that is the widest of several such stretches. But to count as hyperbolic it has to be larger in size than ε₂ in both, and no such range is 0.05 eV wide. Within that stretch it comes nearest at 1.90 eV, where ε is −7.4 + 16i nearly perpendicular to the ab plane and 5.3 + 11i at 9° from a."]}, "run_times": {"this_property": ["r²SCAN single point with independent-particle optics (6 atoms, 480 k-points, 240-point k-mesh for the optics, 99 bands, k·p interpolation between the k-points): 1.9 min on 4 vCPUs (AMD EPYC)."]}}